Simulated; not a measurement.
{"formula": "La3AgSn", "space_group": "C2/m", "property": "magnetic ground state among collinear orders", "method": {"name": "r²SCAN", "program": "dft", "known_error": "On metals with no moment on V to Ni or in an f shell in our tests, it told rightly whether a magnet has a net moment or is an antiferromagnet in 4 of 7, gave moments to 7 of 18 that have no magnetic order, and made weak magnets' moments several times too large. Its competing phases and elements may have used any of our builds. Put on one zero, their energies agreed within 0.13 meV per atom in nine of ten, but about one magnetic run in fifty ended in another state."}, "notes": ["The moments are spins alone, and a site's is that within a sphere whose radius is about 0.4 of its atom's shortest bond.", "A label such as La1 counts that element's sites, in the structure's order.", "The values with spin–orbit coupling rest on a further run, with no atom moved and the spins started along c. All the others leave it out.", "The polarisation is averaged over about 0.1 eV."], "caution": "Some of these results are doubtful; see the notes after them.", "values": {"magnetic_order": "ferromagnetic", "kind_of_order_is_decided_in_this_method": false, "net_moment_μB_per_formula_unit": 0.77, "magnetisation_T": 0.058, "site_moments_μB": {"La1": 0.1, "La2": 0.05, "La3": 0.17}, "spin_polarisation_at_fermi_level_percent": 20, "with_spin_orbit": {"sizes_of_spin_moments_μB": {"La": {"from": 0.04, "to": 0.16}}, "net_spin_moment_μB_per_formula_unit": 0.72}, "without_it_on_the_same_k_points": {"sizes_of_spin_moments_μB": {"La": {"from": 0.04, "to": 0.16}}, "net_spin_moment_μB_per_formula_unit": 0.72}, "list_of_orders": [{"order": "parallel spins", "energy_meV_per_magnetic_atom": 0}, {"order": "spins opposed in none of the La3–La3 pairs at 4.99 Å, none at 5.47 Å and all at 7.20 Å", "energy_meV_per_magnetic_atom": 0.5}, {"order": "spins opposed in all of the La3–La3 pairs at 4.99 Å, half at 5.47 Å and none at 7.20 Å", "energy_meV_per_magnetic_atom": 2.0}, {"order": "spins opposed in none of the La3–La3 pairs at 4.99 Å, all at 5.47 Å and all at 7.20 Å", "energy_meV_per_magnetic_atom": 2.3}]}, "structure": {"cell": {"a": 17.397, "b": 4.99, "c": 7.198, "beta": 93.87}, "sites": [["La", "4i", 0.0153, 0, 0.2798], ["La", "4i", 0.216, 0, 0.6523], ["La", "4i", 0.3897, 0, 0.9933], ["Ag", "4i", 0.2146, 0, 0.0996], ["Sn", "4i", 0.401, 0, 0.4715]], "relaxed_in": "r²SCAN", "starting_structure": "a calculated one from the Alexandria database"}, "ground_state": {"method": "r²SCAN", "program": "dft", "energy_above_hull_meV_per_atom": 87}, "notes_on_the_results": {"notes": ["By their coarse meshes of k-points, the list's energies can be several meV off.", "The magnetic order is undecided, since the lowest states are too close to rank with confidence. One of them has opposed spins and no net moment, and the values are for another. DFT often gives a metal weak moments that the real one lacks, so this one's may not be real.", "This is the lowest state found from 14 collinear starts. The list's distances and energies, per magnetic atom, are from rougher runs with fewer k-points, on the structure relaxed from parallel spins. With the full k-points, and relaxed only where that promised a gain, the best other state lies 0.1 meV per magnetic atom higher. The list leaves out further states, from +2.6 up. The atoms that count as magnetic here are 2/3 of the La."]}}